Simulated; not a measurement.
{"formula": "BeO", "space_group": "P4_2/mnm", "property": "point defect", "of": {"defect": "Li on Be's site"}, "method": {"name": "r²SCAN supercell at one k-point, searched from several starting structures in PBEsol, corrected for its size, and set against HSE06's band edges", "program": "VASP 6.6.1, with our DFT code for the band edges and the permittivity, and pydefect 0.10.1 for the correction", "known_error": "Twenty-four acceptors' levels were 0.26 eV from measured ones on average, and mostly too deep, and localised holes were up to 0.8 eV too deep; formation energies were 0.5 eV off for Schottky and Frenkel pairs, nearly all in halides, and a like calculation of neutral oxygen vacancies was 0.8 eV off."}, "notes": ["Charges from +1 to −1 were calculated, in a supercell of 128 atoms whose images lie 10.7 Å apart. There, at one mean-value k-point, away from Γ, VASP relaxed seven defect structures with PBEsol, and then, with r²SCAN, the best at each charge that the defect held. A relaxation stops, often at its first step in the second functional, once it is predicted to gain under 4 meV more in the first or 8 meV in the second, and that gain is counted. One that runs out of steps may have up to 50 meV left. The size correction (after Kumagai and Oba) uses a static permittivity of 5.7 to 7.3 by axis.", "The remaining notes are on the crystal's structure and ground state.", "A real form can lie above another if it is made at high pressure or temperature. DFT can also misrank two forms, as r²SCAN puts rutile above anatase, and hcp Co above bcc.", "The gap in r²SCAN is typically 20 to 30% too narrow, by our tests."], "caution": "Some of these results are doubtful; see the notes after them.", "values": {"host_band_gap_eV": 9.14, "stable_charges": [0, -1], "further_charges_may_be_stable": true, "transition_levels": [{"charges": "0/-1", "above_valence_band_eV": 1.94, "below_conduction_band_eV": 7.2, "kind": "hole localised at the defect"}], "formation_energy_with_fermi_level_at_valence_band_top_eV": {"0": 1.64, "-1": 3.58}, "formation_energy_with_fermi_level_in_mid_gap_eV": -0.99, "growth_for_these_energies": {"favours_the_defect": "most", "chemical_potentials_from_elements_at_0_K_eV": {"Li": -2.46, "Be": -4.83}, "in_equilibrium_with": ["O₂ gas at 1000 K and 1 bar", "solid Li₂BeO₂ from our own calculations"]}, "unpaired_electrons": {"0": 1, "-1": 0}, "capture_of_a_carrier": {"charge_before": 0, "captures": "electron", "zero_phonon_line_eV": 7.2, "relaxation_energy_eV": 1.58, "mean_phonon_energy_meV": 98, "huang_rhys_factor": 16.2, "classical_barrier_to_nonradiative_capture_eV": 4.99, "emission_peak_if_radiative_eV": 5.62, "emission_width_at_300_K_eV": 0.95}}, "structure": {"cell": {"a": 4.604, "c": 2.683}, "sites": [["Be", "4f", 0.1733, 0.1733, 0], ["O", "4g", 0.1889, 0.8111, 0]], "relaxed_in": "r²SCAN", "starting_structure": "a calculated one from the Materials Project"}, "ground_state": {"method": "r²SCAN", "program": "our DFT code", "energy_above_hull_meV_per_atom": 15, "magnetic_order": "none"}, "notes_on_the_results": {"notes": ["Aligned by the mean electrostatic potential, HSE06's valence-band top lies 0.88 eV below r²SCAN's, and its conduction-band bottom 0.15 eV above r²SCAN's, whose gap is 8.10 eV with the supercell's settings. Unless it is said below, a deep level stays put while those edges move, so its depth changes by that edge's shift.", "At the level (0/−1) the hole is localised on a single O (one with 3 Be and 1 Li neighbours). Its energy is taken from the orbital that it empties, in the distorted cell with that orbital filled, since r²SCAN would spread it out, and moves with the valence-band top from r²SCAN to HSE06. It isn't known whether the defect can turn positive, since no starting structure put a second hole into the first one's distortion.", "At a charge of −1, it has 4 O at 1.77 to 1.85 Å, where Be had 4 O at 1.61 to 1.67 Å. At a charge of 0 the defect has the localised hole. 77% of its orbital is on one O. The O's 3 bonds to Be, of 1.56 to 1.62 Å, lengthen by between 0.10 and 0.13 Å, and its bond to Li, of 1.85 Å, lengthens by 0.41 Å.", "At a charge of 0 the defect can capture an electron from the conduction-band bottom, which frees 7.20 eV. The atoms then move, by 1.4 amu^½ Å in mass-weighted distance, and give 1.58 eV to phonons, so the emission peaks at 5.62 eV. Of that relaxation, 0.39 eV is the correction for the cell's size, mostly for the ions' polarisation beyond it. The motion and its forces are only those within the cell. By the forces that set off that motion, the phonons' mean energy is 98 meV, and so the Huang–Rhys factor is 16. That makes the band 0.93 eV wide at half its height in the cold, and 0.95 eV at 300 K. The two states' parabolas cross 5.0 eV up, which is the classical barrier to capture without light. Any error in HSE06's gap passes into these energies. Stiff modes rule the phonons' mean energy, so the Huang–Rhys factor is a lower bound. In our tests in GaN, this method's emission peaks were 0.15 to 0.9 eV too low.", "By this method a hole also traps itself in the perfect crystal, by 0.71 eV, so no more than the rest of its depth binds it to the defect.", "O₂ is taken as no richer than at 1000 K and 1 bar, and all else is at 0 K. With the Fermi level less than 5.56 eV below the conduction-band bottom its energy is below zero, so it would form until it had pushed the Fermi level back.", "Only the nearest neighbours are listed, so longer bonds may be left out. HSE06 often makes so wide a gap too narrow, by a few tenths of an eV or, in the widest, by over 2 eV, so levels may lie further from one edge or both than is given, and one just inside the true gap may be missed. The edges' error also passes into the formation energies of charged states, and of those with a shallow or localised carrier.", "The remaining notes are on the crystal's structure and ground state.", "The crystal lies 15 meV per atom above another structure of this formula, a measured one (COD 9008861) in space group P6_3mc."]}, "run_times": {"this_property": ["Our DFT code, r²SCAN single point (8 atoms, 160 k-points): 4 s on 4 vCPUs (AMD EPYC).", "Our DFT code, HSE06 single point with band energies (8 atoms, 108 k-points, bands at 1 k-point): 7 s on 16 vCPUs (AMD EPYC).", "Our DFT code, r²SCAN single point with band energies (8 atoms, 539 k-points, bands at 4 k-points): 5 s on 4 vCPUs (AMD EPYC).", "Our DFT code, r²SCAN DFPT Γ-point phonons, permittivity and Born charges with their ground state (8 atoms, 160 k-points, further k-points of its own for the field's response): 12 s on 4 vCPUs (AMD EPYC).", "pydefect, finite-size charge corrections, 15 runs: 1 to 3 s each on 4 vCPUs (AMD EPYC), summing to 35 s.", "Its runs, timed or not, include those on the perfect crystal, and any on an element, but not those behind its hull of competing phases."]}}